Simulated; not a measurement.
{"formula": "Sr2CmSbO6", "space_group": "P2_1/c", "property": "band gap", "method": {"name": "HSE06, without phonons or spin–orbit coupling, but for the values that name the coupling", "program": "dft", "known_error": "We have no test on such magnets, and in our tests on four magnetic dioxides of actinides HSE06 missed the measured gap by 0.3 eV on average."}, "notes": ["That is with the moments along c, and is only an estimate, since a magnet's band edges may be other states in the two methods.", "Coordinates of k are in the reciprocal axes of the conventional cell.", "The remaining notes are on the crystal's structure and ground state.", "Nearly all the compounds of Cm from which the hull is built are copies of like elements' compounds, so a missing competing phase is likelier than usual.", "r²SCAN can choose the wrong magnetic order, or give one to a crystal that really has none."], "structure": {"cell": {"a": 5.87, "b": 5.973, "c": 10.184, "beta": 124.86}, "sites": [["Sr", "4e", 0.2606, 0.0406, 0.7502], ["Cm", "2a", 0, 0, 0], ["Sb", "2d", 0.5, 0, 0.5], ["O", "4e", 0.1825, 0.0292, 0.2701], ["O", "4e", 0.272, 0.6912, 0.0441], ["O", "4e", 0.3627, 0.2274, 0.0494]], "relaxed_in": "r²SCAN", "starting_structure": "a guess, made by putting other elements into another crystal's structure, with its cell estimated from like compounds, by learned potentials and a fit to DFT's volumes"}, "values": {"band_gap_eV": 4.3, "gap_type": "indirect", "valence_top_at": "zone-boundary point k = (0.5, 0, 0)", "conduction_bottom_at": "Γ", "least_direct_gap_eV": 4.58, "least_direct_gap_at": "Γ", "band_gap_with_spin_orbit_eV": 3.83}, "ground_state": {"method": "r²SCAN", "program": "dft", "energy_above_hull_meV_per_atom": 0, "band_gap_eV": 3.02, "band_gap_with_spin_orbit_eV": 2.54, "magnetic_order": "antiferromagnetic"}, "notes_on_the_results": {"notes": ["The gap with spin–orbit coupling is HSE06's, less the 0.47 eV that the coupling takes from the gap in r²SCAN on this structure."]}, "run_times": {"this_property": ["HSE06 single point with band energies (20 atoms, 24 k-points, bands at 4 k-points, spin-polarised): 7.2 min on 16 vCPUs (Intel Xeon)."]}}